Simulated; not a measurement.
{"formula": "ScZr2Pd9", "space_group": "P4/mmm", "property": "plasma frequency and Fermi velocity", "method": {"name": "r²SCAN", "program": "The DFT code and BoltzTraP2 26.3.1", "known_error": "In our tests on 28 metals, its plasma frequencies missed the measured ones by 13% in the median and were mostly too high, most of all in the magnets Fe and FeSn, at 1.7 and 2.6 times the measured."}, "notes": ["BoltzTraP2 interpolated the bands from 126 irreducible k-points. The sums over the Fermi surface are at 300 K, without spin–orbit coupling. The plasma frequency is Drude's, unscreened. All electrons are taken to have one mean free path λ, which isn't calculated. Correlations that make electrons heavier are left out."], "structure": {"cell": {"a": 3.988, "c": 11.965}, "sites": [["Sc", "1a", 0, 0, 0], ["Zr", "2g", 0, 0, 0.33], ["Pd", "1c", 0.5, 0.5, 0], ["Pd", "2e", 0, 0.5, 0.5], ["Pd", "2h", 0.5, 0.5, 0.334], ["Pd", "4i", 0, 0.5, 0.1673]], "relaxed_in": "r²SCAN", "starting_structure": "a calculated one from the Alexandria database"}, "values": {"plasma_frequency_eV": 3.56, "rms_fermi_velocity_1e5_m_per_s": 8.26, "resistivity_times_mean_free_path_1e-16_ohm_m2": 33.0, "lowest_plasma_frequency_eV": 3.37, "highest_plasma_frequency_eV": 3.65, "resistivity_times_mean_free_path_along_best_axis_1e-16_ohm_m2": 31.0, "resistivity_times_mean_free_path_along_worst_axis_1e-16_ohm_m2": 37.7}, "ground_state": {"method": "r²SCAN", "program": "dft", "energy_above_hull_meV_per_atom": 0, "magnetic_order": "none"}, "notes_on_the_results": {"notes": ["The plasma frequency is 3.65 eV in the ab plane and 3.37 along c, with a root mean square of 3.56. On their own k-mesh, these sums have 0.11 states per eV and atom at the Fermi level.", "The resistivity times λ is 31.0 × 10⁻¹⁶ Ω m² in the ab plane and 37.7 along c, with a harmonic mean of 33.0."]}, "run_times": {"this_property": ["r²SCAN single point with band energies (12 atoms, 256 k-points, bands at 50 k-points): 23 s on 4 vCPUs (AMD EPYC).", "r²SCAN single point with band energies, 2 runs (12 atoms, 256 k-points): 13 s (bands at 126 k-points) and 24 s (bands at 320 k-points) on 16 vCPUs (AMD EPYC).", "BoltzTraP2, band interpolation and Boltzmann transport, 2 runs (12 atoms, 5 bands): 8 s (50 irreducible k-points) and 8 s (126 irreducible k-points) on 4 vCPUs (AMD EPYC).", "Together these used 12 vCPU-minutes."]}}